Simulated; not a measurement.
{"formula": "ZrI3", "space_group": "Pmmn", "property": "formation and cohesive energy", "units": {"formation energy": "eV per atom", "cohesive energy": "eV per atom"}, "notes": ["These energies are for 0 K, without zero-point motion, and without spin–orbit coupling unless their method names it.", "The starting structure is a calculated one from the Materials Project, with 16 atoms in the primitive cell.", "An early structure has it in P6₃/mcm. This is the later one, in Pmmn, with Zr in pairs.", "A method without structure_from relaxed the crystal itself. Its time sums all of its runs on this crystal, with any search of magnetic orders. A method with structure_from starts from that ground state, whose runs its time leaves out, and so does one with relaxed_again_from, which then relaxes the crystal by its own method. Runs on elements and free atoms, which many crystals share, are mostly left out too. Machines differ, so like runs' times can differ severalfold. K-points are counted before symmetry."], "caution": "Some of these results are doubtful; see the notes after them.", "calculated": {"learned potentials": [{"method": "MACE-MPA-0 (a learned potential that was trained on PBE), at its own relaxed structure and not DFT's", "program": "UPET 0.3.1; MACE 0.3.16; ASE 3.30", "qualified_as": {"formation energy": "in space group P6_3/mcm"}, "values": {"formation energy": -0.971}, "vCPU_hours": 0.71, "longest_run": "The learned potentials MACE-MPA-0, PET-MAD, PET-OMat and PET-OMATPES, relaxation in each (30 atoms): 85 s on 4 vCPUs (Intel Xeon)", "time_is_shared_with": ["PET-MAD", "PET-OMat"]}, {"method": "PET-MAD (a learned potential that was trained on r²SCAN), at its own relaxed structure and not DFT's", "program": "UPET 0.3.1; MACE 0.3.16; ASE 3.30", "values": {"formation energy": -1.123}, "vCPU_hours": 0.71, "longest_run": "The learned potentials MACE-MPA-0, PET-MAD, PET-OMat and PET-OMATPES, relaxation in each (30 atoms): 85 s on 4 vCPUs (Intel Xeon)", "time_is_shared_with": ["PET-OMat", "MACE-MPA-0"]}, {"method": "PET-OMat (a learned potential that was trained on PBE), at its own relaxed structure and not DFT's", "program": "UPET 0.3.1; MACE 0.3.16; ASE 3.30", "qualified_as": {"formation energy": "in space group P6_3/mcm"}, "values": {"formation energy": -0.982}, "vCPU_hours": 0.71, "longest_run": "The learned potentials MACE-MPA-0, PET-MAD, PET-OMat and PET-OMATPES, relaxation in each (30 atoms): 85 s on 4 vCPUs (Intel Xeon)", "time_is_shared_with": ["PET-MAD", "MACE-MPA-0"]}], "the local density approximation": [{"method": "LDA", "program": "our DFT code", "notes": ["Its PAW files were made for PBE, and in tests two programs' LDA formation energies typically differed by 0.01 eV per atom, and by 0.02 in oxides."], "values": {"formation energy": -0.959}, "vCPU_hours": 0.66, "longest_run": "Our DFT code, LDA relaxation (16 atoms, 64 k-points, 7 steps): 28 s on 16 vCPUs (Intel Xeon)"}], "GGAs": [{"method": "BLYP", "program": "our DFT code", "caution": "Some of these results are doubtful; see the notes after them.", "values": {"formation energy": -1.04}, "vCPU_hours": 1.2, "longest_run": "Our DFT code, BLYP relaxation (16 atoms, 36 k-points, 25 steps): 3.1 min on 16 vCPUs (Intel Xeon)"}, {"method": "PBE", "program": "VASP 6.6.1", "values": {"formation energy": -0.976}}, {"method": "PBE", "program": "our DFT code", "values": {"formation energy": -0.98}, "vCPU_hours": 0.38, "longest_run": "Our DFT code, PBE relaxation (16 atoms, 24 k-points, 5 steps): 30 s on 4 vCPUs (AMD EPYC)"}, {"method": "PBEsol", "program": "our DFT code", "values": {"formation energy": -0.964}, "vCPU_hours": 0.7, "longest_run": "Our DFT code, PBEsol single point (16 atoms, 18 k-points, spin-polarised): 34 s on 4 vCPUs (AMD EPYC)"}, {"method": "PBEsol", "program": "VASP 6.6.1", "values": {"formation energy": -0.96}}, {"method": "revPBE", "program": "our DFT code", "caution": "Some of these results are doubtful; see the notes after them.", "values": {"formation energy": -0.997}, "vCPU_hours": 0.53, "longest_run": "Our DFT code, revPBE single point (16 atoms, 18 k-points, spin-polarised): 36 s on 4 vCPUs (AMD EPYC)"}, {"method": "RPBE", "program": "our DFT code", "caution": "Some of these results are doubtful; see the notes after them.", "values": {"formation energy": -0.996}, "vCPU_hours": 0.5, "longest_run": "Our DFT code, RPBE relaxation (16 atoms, 36 k-points, 10 steps): 25 s on 16 vCPUs (AMD EPYC)"}], "GGAs with dispersion forces": [{"method": "BEEF-vdW", "program": "VASP 6.6.1", "values": {"formation energy": -0.962}}, {"method": "optB86b-vdW", "program": "VASP 6.6.1", "values": {"formation energy": -0.965}}, {"method": "optB88-vdW", "program": "VASP 6.6.1", "values": {"formation energy": -0.985}}, {"method": "PBE+D3", "program": "our DFT code", "values": {"formation energy": -0.943}, "vCPU_hours": 0.58, "longest_run": "Our DFT code, PBE+D3 single point (32 atoms, 16 k-points, spin-polarised, light settings): 23 s on 4 vCPUs (AMD EPYC)"}, {"method": "rev-vdW-DF2", "program": "VASP 6.6.1", "values": {"formation energy": -0.963}}, {"method": "revPBE+D3", "program": "our DFT code", "values": {"formation energy": -0.932}, "vCPU_hours": 0.57, "longest_run": "Our DFT code, revPBE+D3 single point (16 atoms, 18 k-points, spin-polarised): 36 s on 4 vCPUs (AMD EPYC)"}, {"method": "rVV10", "program": "VASP 6.6.1", "values": {"formation energy": -0.919}}, {"method": "vdW-DF-cx", "program": "VASP 6.6.1", "values": {"formation energy": -0.958}}, {"method": "vdW-DF2", "program": "VASP 6.6.1", "values": {"formation energy": -0.972}}, {"method": "vdW-DF3-opt2", "program": "VASP 6.6.1", "values": {"formation energy": -0.961}}, {"method": "BEEF-vdW, with its ensemble's spread", "program": "VASP 6.6.1", "relaxed_again_from": "r²SCAN+rVV10", "uncertainty_of_the_calculation": {"formation energy": 0.08}, "values": {"formation energy": -0.962}}], "meta-GGAs": [{"method": "LAK", "program": "VASP 6.6.1", "values": {"formation energy": -1.064}}, {"method": "MS2", "program": "VASP 6.6.1", "values": {"formation energy": -1.006}}, {"method": "revTPSS", "program": "VASP 6.6.1", "notes": ["In our tests this functional took one or more elements, which it isn't run on, to energies that seem too low by over 0.1 eV per atom. A compound could do the same."], "caution": "Some of these results are doubtful; see the notes after them.", "values": {"formation energy": -1.006}}, {"method": "r²SCAN", "program": "our DFT code", "values": {"formation energy": -1.135, "cohesive energy": 3.5}, "vCPU_hours": 0.54, "longest_run": "Our DFT code, r²SCAN single point with band energies (16 atoms, 36 k-points, bands at 73 k-points): 38 s on 16 vCPUs (Intel Xeon)"}, {"method": "r²SCAN", "program": "VASP 6.6.1", "values": {"formation energy": -1.134, "cohesive energy": 3.49}}, {"method": "r²SCAN", "program": "ABINIT 10.8.3", "values": {"formation energy": -1.136}}, {"method": "r²SCAN+D3", "program": "our DFT code", "values": {"formation energy": -1.113}, "vCPU_hours": 0.49, "longest_run": "Our DFT code, r²SCAN+D3 single point (16 atoms, 18 k-points, spin-polarised): 42 s on 4 vCPUs (AMD EPYC)"}, {"method": "r²SCAN+D4", "program": "our DFT code", "values": {"formation energy": -1.13}, "vCPU_hours": 0.48, "longest_run": "Our DFT code, r²SCAN+D4 single point (16 atoms, 18 k-points, spin-polarised): 41 s on 4 vCPUs (AMD EPYC)"}, {"method": "r²SCAN+rVV10", "program": "our DFT code", "values": {"formation energy": -1.113, "cohesive energy": 3.7}, "vCPU_hours": 0.57, "longest_run": "Our DFT code, r²SCAN+rVV10 single point (16 atoms, 18 k-points, spin-polarised): 42 s on 4 vCPUs (AMD EPYC)", "notes_on_the_results": {"notes": ["Its formation energy is from ω-Zr (space group P6/mmm, lower in r²SCAN+rVV10 than its usual form) and solid I₂ (space group Cmce)."]}}, {"method": "r²SCAN-L", "program": "VASP 6.6.1", "notes": ["In our tests this functional took one or more elements, which it isn't run on, to energies that seem too low by over 0.1 eV per atom. A compound could do the same."], "values": {"formation energy": -1.078}}, {"method": "SCAN", "program": "VASP 6.6.1", "values": {"formation energy": -1.076}}, {"method": "r²SCAN+rVV10, corrected for spin–orbit coupling", "program": "our DFT code", "structure_from": "r²SCAN+rVV10", "spin_orbit_shift_from": {"formation energy": "r²SCAN+rVV10+SOC in our DFT code", "cohesive energy": "r²SCAN+rVV10+SOC in our DFT code"}, "values": {"formation energy": -1.095}, "vCPU_hours": 0.28, "longest_run": "Our DFT code, r²SCAN+rVV10+SOC single point with band energies (16 atoms, 24 k-points, with a search for the band edges over many further k-points): 35 s on 16 vCPUs (Intel Xeon)", "notes_on_the_results": {"notes": ["Its formation energy is from ω-Zr (space group P6/mmm, lower in r²SCAN+rVV10 than its usual form) and solid I₂ (space group Cmce)."]}}, {"method": "r²SCAN, corrected for spin–orbit coupling", "program": "our DFT code", "structure_from": "r²SCAN", "spin_orbit_shift_from": {"formation energy": "r²SCAN+SOC in our DFT code", "cohesive energy": "r²SCAN+SOC in our DFT code"}, "values": {"formation energy": -1.117}, "vCPU_hours": 0.093, "longest_run": "Our DFT code, r²SCAN+SOC single point with band energies (16 atoms, 18 k-points, bands at 12 k-points): 21 s on 16 vCPUs (AMD EPYC)"}], "hybrid functionals": [{"method": "B3LYP", "program": "our DFT code", "caution": "Some of these results are doubtful; see the notes after them.", "values": {"formation energy": -1.181}, "vCPU_hours": 7.9, "longest_run": "Our DFT code, B3LYP relaxation (16 atoms, 18 k-points, 20 steps): 11 min on 32 vCPUs (AMD EPYC)"}, {"method": "HSE06", "program": "our DFT code", "values": {"formation energy": -1.147}, "vCPU_hours": 2.0, "longest_run": "Our DFT code, HSE06 relaxation (16 atoms, 18 k-points, 8 steps): 92 s on 32 vCPUs (AMD EPYC)"}, {"method": "HSE06", "program": "VASP 6.6.1", "values": {"formation energy": -1.15}}, {"method": "HSE06+D3", "program": "our DFT code", "values": {"formation energy": -1.078}, "vCPU_hours": 2.8, "longest_run": "Our DFT code, HSE06+D3 relaxation (16 atoms, 18 k-points, 7 steps): 3.2 min on 32 vCPUs (Intel Xeon)"}, {"method": "HSEsol", "program": "our DFT code", "values": {"formation energy": -1.131}, "vCPU_hours": 5.5, "longest_run": "Our DFT code, HSEsol relaxation (16 atoms, 18 k-points, 7 steps): 7.9 min on 32 vCPUs (AMD EPYC)"}, {"method": "PBE0", "program": "our DFT code", "values": {"formation energy": -1.156}, "vCPU_hours": 2.9, "longest_run": "Our DFT code, PBE0 relaxation (16 atoms, 18 k-points, 8 steps): 2.3 min on 32 vCPUs (AMD EPYC)"}, {"method": "r²SCAN0", "program": "our DFT code", "values": {"formation energy": -1.243}, "vCPU_hours": 2.7, "longest_run": "Our DFT code, r²SCAN0 single point with band energies (16 atoms, 24 k-points, bands at 2 k-points): 97 s on 32 vCPUs (AMD EPYC)"}, {"method": "r²SCANh", "program": "our DFT code", "values": {"formation energy": -1.183}, "vCPU_hours": 1.8, "longest_run": "Our DFT code, r²SCANh relaxation (16 atoms, 18 k-points, 6 steps): 69 s on 32 vCPUs (AMD EPYC)"}, {"method": "HSE06, corrected for spin–orbit coupling", "program": "our DFT code", "structure_from": "HSE06", "spin_orbit_shift_from": {"formation energy": "r²SCAN+SOC in our DFT code"}, "values": {"formation energy": -1.13}, "vCPU_hours": 1.5, "longest_run": "Our DFT code, HSE06+SOC single point with band energies (16 atoms, 8 k-points, bands at 2 k-points): 10 min on 8 vCPUs (Intel Xeon)"}]}, "without_a_value": [{"methods": ["AM05 in VASP", "OFR2 in VASP"], "why": "It gave no result. The electrons did not reach self-consistency."}, {"methods": ["AFQMC on cohesion"], "why": "Our set-up doesn't run it: Its cell has over 96 electrons to be walked, which is too many for the memory that a run is given here, in the larger basis that a cohesive energy needs."}, {"methods": ["diffusion Monte Carlo on cohesion, using Quantum ESPRESSO 7.5 only for DFT steps"], "why": "It gave no result. The calculation failed on ZrI₃ in Pmmn. It has almost no gap in LDA, whose orbitals this tool takes, and the tool is set up only for a clear one."}, {"methods": ["the RPA on formation and cohesion"], "why": "Our set-up doesn't run it: For the cell of this crystal, with 16 atoms in 668 Å³, one of the RPA's runs could outlast the 20 hours on 32 vCPUs that a run is given here. The time also goes by a cell's electrons and its symmetry, and is longer for a metal, a magnet or a narrow gap, which take a finer k-mesh here."}], "notes_on_the_results": {"notes_on_several_methods": [{"methods": ["LDA", "PBEsol", "PBE+D3", "rev-vdW-DF2", "revPBE+D3", "rVV10"], "note": "Its relaxed structure has space group P6_3/mcm."}, {"methods": ["BLYP", "revPBE", "RPBE", "revTPSS", "B3LYP"], "note": "Its relaxation moved far from the starting structure, so its bonding may differ from the real crystal's."}, {"methods": ["BLYP", "revPBE", "RPBE", "revTPSS", "B3LYP"], "note": "Its layers, chains or molecules are all but unbound in this functional, so its volume probably depends on where the relaxation stopped."}, {"methods": ["optB86b-vdW", "optB88-vdW", "vdW-DF-cx", "vdW-DF3-opt2"], "note": "Its relaxed structure has space group P6_3/mcm, to within 0.1 Å."}, {"methods": ["r²SCAN", "r²SCAN, corrected for spin–orbit coupling"], "note": "Its formation energy is from ω-Zr (space group P6/mmm, lower in r²SCAN than its usual form) and solid I₂ (space group Cmce)."}]}}